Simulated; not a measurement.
{"formula": "SrMg2N2", "space_group": "P-3m1", "property": "surface energy and band edges", "of": {"face": "(1 0 -1 0)", "termination": "half a plane of Sr, with MgN at 1.04 Å beneath it as cut"}, "method": {"name": "r²SCAN on a slab, with HSE06 for the band edges that are marked so", "program": "dft", "known_error": "In our tests on ten faces, ionisation energies were on average 0.4 eV off in HSE06 and 0.8 in r²SCAN, and up to 1.1 and 1.7 too low (MgO), and seven faces' affinities 0.3 and 0.4 eV off on average, and up to 0.9 and 1.2; the surface energy is untested."}, "notes": ["The band edges are the crystal's own, and leave out the face's states in the gap.", "The cut leaves half of one plane on each side, and a face that ends in a whole plane can have very different values.", "The cut breaks 13.1 Sr–N (2.74 Å) and 8.7 Mg–N (2.16 Å) bonds per nm², for the two new faces together.", "The slab is bare and stoichiometric. A learned potential (PET-OMat) chose its cut and starting positions, from which r²SCAN relaxed it, with its middle held. A reconstruction may have been missed.", "The remaining notes are on the crystal's structure and ground state.", "The gap in r²SCAN is typically 20 to 30% too narrow, by our tests."], "caution": "Some of these results are doubtful; see the notes after them.", "values": {"surface_energy_J_per_m2": 1.25, "ionisation_energy_eV": 2.2, "electron_affinity_eV": -0.22, "ionisation_energy_hse06_eV": 2.47, "electron_affinity_hse06_eV": -0.45, "gap_at_face_eV": 1.07, "empty_surface_states_below_conduction_bottom_eV": 1.35, "tensile_surface_stress_averaged_over_directions_N_per_m": -0.1, "outer_atoms_move_out_from_slab_middle_A": {"Sr": 0.01}}, "structure": {"cell": {"a": 3.612, "c": 6.346}, "sites": [["Sr", "1a", 0, 0, 0], ["Mg", "2d", "1/3", "2/3", 0.3694], ["N", "2d", "1/3", "2/3", 0.7195]], "relaxed_in": "r²SCAN", "starting_structure": "a calculated one from the Materials Project", "slab": {"atoms": 70, "thickness_A": 21.9, "surface_cell": {"a": 7.22, "b": 7.3, "gamma": 60.4}}}, "ground_state": {"method": "r²SCAN", "program": "dft", "energy_above_hull_meV_per_atom": 0, "magnetic_order": "none"}, "notes_on_the_results": {"notes": ["The lowest of the face's empty states lies only 1.13 eV under the vacuum level, and so may reach well outside the face."]}, "run_times": {"this_property": ["The learned potential PET-OMat, first guess at the structure, which DFT may not use (5 atoms): 9 s on 4 vCPUs (Intel Xeon).", "The learned potential PET-OMat, screening and relaxations of candidate slabs, 3 runs (at most 128 atoms): from 19 s (1 face) to 2.0 min (12 faces) on 16 vCPUs, summing to 3.3 min.", "r²SCAN relaxation in a fixed cell, 4 runs (cell with vacuum): from 14 s (30 atoms, 15 k-points, 5 steps) to 32 s (70 atoms, 9 k-points, 4 steps) on 16 vCPUs (AMD EPYC), summing to 90 s.", "r²SCAN relaxation in a fixed cell, 2 runs (25 k-points, cell with vacuum): 5 s (10 atoms, 4 steps) and 10 s (15 atoms, 2 steps) on 4 vCPUs (AMD EPYC).", "r²SCAN single point, 8 runs: from 3 s (5 atoms, 144 k-points) to 20 s (30 atoms, 8 k-points, cell with vacuum) on 4 vCPUs (AMD EPYC), summing to 71 s.", "r²SCAN single point, 4 runs (cell with vacuum): from 14 s (40 atoms, 18 k-points) to 26 s (70 atoms, 9 k-points) on 16 vCPUs (AMD EPYC), summing to 75 s.", "r²SCAN single point with band energies, 2 runs (cell with vacuum): 33 s (40 atoms, 18 k-points, bands at 32 k-points) and 49 s (70 atoms, 9 k-points, bands at 20 k-points) on 16 vCPUs (AMD EPYC).", "r²SCAN single point with band energies, 3 runs: from 3 s (5 atoms, 196 k-points, bands at 1 k-point) to 8 s (15 atoms, 36 k-points, bands at 16 k-points, cell with vacuum) on 4 vCPUs (AMD EPYC), summing to 14 s.", "HSE06 single point with band energies (5 atoms, 196 k-points, bands at 3 k-points): 8 s on 16 vCPUs (AMD EPYC).", "HSE06 single point, 3 runs (cell with vacuum): from 11 s (10 atoms, 16 k-points) to 7.1 min (50 atoms, 4 k-points) on 16 vCPUs (AMD EPYC), summing to 11 min.", "Together these used 5.0 vCPU-hours.", "These runs were for 3 cuts of its faces together."]}}